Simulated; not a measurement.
{"formula": "TlTiHF6", "space_group": "P1", "property": "refractive index and optical absorption", "method": {"name": "r²SCAN by independent particles, moved to HSE06's gap, without excitons, local fields, phonons or spin–orbit coupling", "program": "dft", "known_error": "In our tests on 54 crystals with direct gaps over 1.2 eV, it missed the refractive index measured below the gap by 3% on average, while Abbe numbers were about a quarter too high, and absorption near the edge was often only half the measured."}, "notes": ["If p, d or f levels of Tl form a band edge, spin–orbit coupling mixes them, which can brighten a weak or forbidden transition, though not one that parity forbids, and can shrink the spread between polarisations.", "The onsets share the error of HSE06's gap. We have no test on such crystals, and in our tests on other compounds of early transition metals HSE06 was usually wider than the measured gap, mostly an edge of absorption, by 0.4 to 1.0 eV.", "In our tests on five halides of Tl or Pb, HSE06's gap with the coupling was 0.4 to 1.0 eV narrower than the measured one.", "Coordinates of k are in the reciprocal axes of the conventional cell.", "The remaining notes are on the crystal's structure and ground state.", "The gap of a halide in r²SCAN is typically 25 to 35% too narrow, by our tests."], "caution": "The crystal's structure or ground state is in some doubt; see the notes after the results.", "values": {"refractive_index_at_long_wavelengths": 1.64, "electronic_permittivity": 2.68, "refractive_index_at_589_nm": 1.66, "refractive_index_at_589_nm_by_polarisation": {"at 38° from c": 1.62, "at 29° from a": 1.66, "at 52° from c": 1.7}, "birefringence_at_long_wavelengths": 0.07, "birefringence_at_589_nm": 0.075, "abbe_number": 37, "onset_of_direct_absorption_at_1_per_μm_eV": 5.07, "onset_above_band_gap_eV": 0.11, "onset_of_direct_absorption_at_10_per_μm_eV": 5.27, "direct_absorption_at_589_nm_per_μm": 0, "efficiency_of_an_ideal_solar_cell_0.5_μm_thick_by_direct_absorption_percent": 0.0}, "structure": {"cell": {"a": 4.78, "b": 5.391, "c": 5.338, "alpha": 101.14, "beta": 95.48, "gamma": 97.44}, "sites": [["Tl", "1a", 0, 0, 0], ["Ti", "1a", 0.505, 0.4465, 0.5616], ["H", "1a", 0.0216, 0.6075, 0.3713], ["F", "1a", -0.186, 0.6832, 0.46], ["F", "1a", 0.212, 0.2247, 0.6148], ["F", "1a", 0.2043, 0.5432, 0.2932], ["F", "1a", 0.5753, 0.2224, 0.2785], ["F", "1a", 0.4205, 0.7382, 0.7602], ["F", "1a", 0.7511, 0.3871, 0.8086]], "relaxed_in": "r²SCAN", "starting_structure": "a calculated one from the Alexandria database"}, "ground_state": {"method": "r²SCAN", "program": "dft", "energy_above_hull_meV_per_atom": 11, "magnetic_order": "none"}, "notes_on_the_results": {"notes": ["Every transition is moved up by 0.99 eV, which makes the least direct gap 5.02 eV, as in HSE06. The band gap in HSE06 is 4.96 eV, and without phonons nothing is absorbed between the two.", "The transition across r²SCAN's least direct gap, at the zone-boundary point k = (0.5, −0.5, 0.5), is weak: its Kane energy 2|p|²/m is 0.10 eV, as a mean over polarisations. The first transition at that point whose mean Kane energy is 1 eV or more lies 1.68 eV higher.", "Some polarisation reaches 1 per μm at 5.03 eV, and at 5.18 eV all of them do, a spread of 0.15 eV. The first polarisation lies at 20° from a and the last at 37° from b, 83° apart.", "Up to 12 eV, the mean ε₂, smoothed by 0.1 eV, has peaks of 1.1 at 5.5 eV, 4.8 at 7.4 eV, 3.8 at 8.5 eV and 4.0 at 9.4 eV.", "The remaining notes are on the crystal's structure and ground state.", "The crystal's relaxation moved far from the starting structure."]}, "run_times": {"this_property": ["HSE06 single point with band energies (9 atoms, 48 k-points, bands at 7 k-points): 31 s on 16 vCPUs (Intel Xeon).", "r²SCAN single point with independent-particle optics (9 atoms, 144 k-points, 72-point k-mesh for the optics, 68 bands, k·p interpolation between the k-points): 67 s on 4 vCPUs (Intel Xeon).", "r²SCAN single point with independent-particle optics (9 atoms, 144 k-points, 1 k-point for the optics, 22 empty bands): 46 s on 4 vCPUs (Intel Xeon).", "Together these used 16 vCPU-minutes."]}}